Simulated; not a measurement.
{"formula": "Cu0.267Pd0.733RhO2", "space_group": "R-3m", "property": "random alloy", "of": {"alloy": "Cu1-xPdxRhO2", "x": 0.733}, "method": {"name": "r²SCAN on a special quasirandom cell of 60 atoms, at 0 K and without the entropy of mixing", "program": "The DFT code, and icet 4.0 for the arrangement", "known_error": "We have no test on such alloys, and in our tests on eight alloys of two metals, the mixing energy missed the measured or fitted one by 17 meV per atom on average, and by 48 in Cu–Au."}, "notes": ["In our tests on metals, r²SCAN made strong magnets' moments 14% too large on average, and gave moments to many that have no magnetic order, which can also shift a mixing energy.", "Without a U, r²SCAN's gap in a compound with moments on an open d shell can be several times too narrow, or missing.", "The cell holds only 4 Cu atoms, so it is a rough stand-in for a random alloy.", "The distances are means over each shared site's 2 nearest atoms.", "The formation energy is relative to fcc Pd (ferromagnetic in r²SCAN, unlike the real metal; the moments lower that metal by about 10 meV per Pd atom), fcc Cu, fcc Rh and O₂ molecules.", "r²SCAN binds monovalent Cu in oxides too weakly against divalent Cu and the metal, by about 0.1 eV for each Cu atom in our test against measurement. So it makes Cu₂O unstable against CuO and Cu, though the real one is stable."], "caution": "Some of these results are doubtful; see the notes after them.", "values": {"mixing_energy_meV_per_atom": 15.1, "interaction_parameter_eV_per_shared_site": 0.309, "formation_energy_eV_per_atom": -0.739, "net_spin_moment_μB_per_atom": 0.01, "mean_sizes_of_spin_moments_in_atomic_spheres_μB": {"Cu": 0.07}, "density_g_per_cm3": 7.98, "volume_Å3_per_atom": 11.97, "volume_above_vegards_law_percent": 0.2, "mean_nearest_neighbour_distances_Å": {"Cu–O": 1.88, "Pd–O": 1.99}}, "structure": {"cell": {"a": 3.049, "c": 17.84}, "sites": [[{"Cu": 0.267, "Pd": 0.733}, "3a", 0, 0, 0], ["Rh", "3b", 0, 0, 0.5], ["O", "6c", 0, 0, 0.1097]], "relaxed_in": "r²SCAN", "starting_structure": "one between the relaxed CuRhO2 and PdRhO2, both begun in the structure of CuRhO2, which is a measured one from the Crystallography Open Database"}, "ground_state": {"method": "r²SCAN", "program": "dft", "energy_above_hull_meV_per_atom": 15}, "notes_on_the_results": {"notes": ["The cell has no gap in r²SCAN, so HSE06 wasn't run.", "The mixing energy takes the end members on the cell's own k-points, and would be 14.6 meV per atom with them on their usual meshes. In our tests on small cells of metals, the k-points left errors of up to 4 meV per atom in the mixing energy.", "Neither end member was found to have moments, and the cell was started with parallel spins on Pd. Another cell, which was started without spin, gave a mixing energy of 15.4 meV per atom, at x = 0.733. No other start was tried, so a lower state may exist.", "The structure is the supercell's average, in CuRhO2's symmetry, and the atoms lie up to 0.13 Å from its sites. A learned potential took the relaxation's first steps, and DFT finished it."]}, "run_times": {"this_property": ["r²SCAN single point, 5 runs: from 4 s (4 atoms, 196 k-points, light settings) to 7 s (8 atoms, 100 k-points, spin-polarised, light settings) on 4 vCPUs (AMD EPYC), summing to 28 s.", "r²SCAN relaxation (4 atoms, 256 k-points, 5 steps): 7 s on 4 vCPUs (AMD EPYC).", "r²SCAN single point with band energies, 3 runs (4 atoms, 256 k-points): from 4 s (bands at 24 k-points) to 7 s (bands at 152 k-points) on 4 vCPUs (AMD EPYC), summing to 17 s.", "The learned potential PET-MAD, first guess at the structure, which DFT may not use (4 atoms): 19 s on 4 vCPUs (AMD EPYC).", "r²SCAN single point, 8 runs: from 5 s (4 atoms, 256 k-points, spin-polarised) to 10 s (8 atoms, 200 k-points, spin-polarised, light settings) on 4 vCPUs (AMD EPYC), summing to 58 s.", "r²SCAN single point, 4 runs: from 14 s (4 atoms, 2,250 k-points) to 7.0 min (60 atoms, 150 k-points, spin-polarised) on 16 vCPUs (AMD EPYC), summing to 11 min.", "r²SCAN relaxation (4 atoms, 800 k-points, 5 steps): 8 s on 4 vCPUs (AMD EPYC).", "r²SCAN relaxation, 3 runs (4 steps): from 11 s (4 atoms, 5,324 k-points) to 6.3 min (60 atoms, 4×4×4 k-mesh, spin-polarised) on 16 vCPUs (AMD EPYC), summing to 8.8 min.", "r²SCAN single point with band energies (4 atoms, 1,323 k-points, bands at 438 k-points): 15 s on 4 vCPUs (AMD EPYC).", "The learned potential PET-OMat, relaxations of the shaken end members, with the choice of their supercell (60 atoms): 30 s on 4 vCPUs (AMD EPYC).", "icet and the learned potential PET-OMat, search for a special quasirandom structure, and its relaxation to start DFT from (60 atoms): 30 s on 4 vCPUs (AMD EPYC).", "Together these used 5.5 vCPU-hours.", "Its runs, timed or not, include those on its pure end members."]}}